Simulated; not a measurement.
{"subject": "Diffusion of one Co adatom on two layers of pseudomorphic Mo on Ta(110)", "series": ["Adatoms on two layers of pseudomorphic Mo on Ta(110), in which the adatom changes", "Co adatoms on Ta(110), with a pseudomorphic cap beneath them, in which the cap changes"], "substrate": "The cell has Mo₃₂Ta₄₈ and one adatom, in 11.41 × 11.41 Å at 109°, and is 24.8 Å high. It was cut from the bcc crystal (a = 3.294 Å in r²SCAN+rVV10), with close-packed rows along x, and its lowest 32 atoms are held. The added element's arrangement is a chosen model, begun on the sites that continue the metal's own stacking, and wasn't compared with others, such as mixed, clustered or misfitted ones. The clean slab was relaxed in each semilocal method, also from one random shake, which found nothing lower by over 0.02 eV. No other reconstruction was tried, whatever the real face does.", "method": {"r²SCAN+rVV10": "Plane-wave PAW in the DFT code, with a cutoff of 510 eV (the middle of a smooth one), 3 × 3 k-points centred on Γ, Gaussian smearing of 0.15 eV extrapolated to zero, and a dipole correction. Spin is collinear, with a free moment. Each site and saddle is converged to 0.03 eV/Å on DFT's own forces, and each saddle's DFT curvature along its path is negative or nearly zero, unless a doubt says otherwise. Forces had an SCF tolerance of 1e-6 eV an atom, which is looser than the default. Each energy had the default, and the program's search for lower electronic states.", "PBEsol": "Converged in the same way at its own lattice constant (-0.4%), with a cutoff of 420 eV. Its points began at r²SCAN+rVV10's, and it had no search of its own for other sites or paths.", "RPBE": "Converged in the same way at its own lattice constant (+1.4%), with a cutoff of 420 eV. Its points began at r²SCAN+rVV10's, and it had no search of its own for other sites or paths.", "search": "The learned potential PET-OMat-S v1.0.0, corrected to this case's 13 r²SCAN+rVV10 points, proposed the structures. From 6 unlike places it found 1 site and traced 2 paths between sites, and 1 exchange with one surface atom, of which DFT followed the lowest if it came within about 0.6 eV of the hops. Every energy here is DFT's, but which sites a saddle joins, and the stability of each point in other directions, rest on that corrected potential. An exchange that DFT didn't follow can still end far below the adatom's lowest site.", "left_out": "The energies have no zero-point or thermal part, and no spin–orbit coupling. The cell is neutral, and the surface has no defects but those named."}, "known_errors": ["No measurement on a strained, capped, alloyed or partly covered metal was compared. Against 87 measured barriers on flat faces, mostly of metals, r²SCAN+rVV10's median error is 26% (0.08 eV), more often too high than too low, which misses our mark of 20%. Between cases that share an adatom or a substrate and differ by over 0.1 eV, it has the right order in 169 of 186 pairs, with a mean error of 47% of the mean difference. The measurements have errors too, and those of different laboratories sometimes differ severalfold. On the 67 that all three have, the median errors are 25% in r²SCAN+rVV10, 26% in PBEsol and 19% in RPBE.", "Against 26 measured adsorption energies of metal atoms, nearly all on metals, r²SCAN+rVV10's median error is 26% (0.53 eV; always guessing the measured median gives 15%), and it binds too strongly in 21. That misses our mark of 10%.", "A harder search from other starts, begun on another potential, was made for 24 random cases of this sort. It changed none of 31 barriers by over 0.03 eV, and 2 more had a value in only one of the searches. Rearranged structures are only met by chance, and it met one over 0.1 eV below the usual search's lowest in 1 of those cases. In one its lowest site was 1.6 eV (20%) higher.", "In 15 random cases on flat metals, two more layers with a finer k-mesh and more vacuum changed barriers by a mean of 0.01 eV (2% of their mean size) and at most 0.03 eV, and adsorption energies by a mean of 0.04 eV (1% or less of their mean size) and at most 0.14 eV. In 1 case the larger cell gave no barrier. In one more the two cells' lowest sites were unlike structures, 2.8 eV apart.", "In 11 random cases on flat metals, a wider cell changed barriers by a mean of 0.01 eV (3% of their mean size) and at most 0.07 eV, and adsorption energies by a mean of 0.04 eV (1% of their mean size) and at most 0.11 eV. In one more the two cells' lowest sites were unlike structures, 1.1 eV apart."], "meanings": "An adsorption energy is from the clean slab and the free atom, and is negative where the atom binds. A barrier for hopping is the highest saddle on the lowest route that was found from the adatom's lowest site to a copy of it, less that site's energy. A structure counts as rearranged, and not as a site, if an atom of the slab has left its place, or if the adatom lies over 2 Å below where it would touch the slab from above (by covalent radii).", "energies_eV": {"barrier for hopping, in the easiest direction": {"r²SCAN+rVV10": 0.422, "PBEsol": 0.466, "RPBE": 0.414}, "adsorption energy": {"r²SCAN+rVV10": -4.096, "PBEsol": -5.006, "RPBE": -3.763}}, "agreement_between_methods": ["The barrier for hopping spans 0.052 eV among these 3 methods, or 12% of their mean size.", "The adsorption energy spans 1.243 eV among these 3 methods, or 29% of their mean size.", "They agree on the sign of each energy that more than one of them gives."], "rates_per_second": {"about": "At 25, 100, 250 and 400 °C, for crossing one copy of that saddle from the site that its barrier counts from, by transition-state theory with no tunnelling or recrossing. Every method takes r²SCAN+rVV10's prefactors, which treat the adatom alone, on a held slab, as a quantum harmonic oscillator. The prefactors haven't been checked against measurements, and an error of 0.1 eV in a barrier changes a rate 49-fold at 25 °C and 5.6-fold at 400 °C.", "hopping, in the easiest direction": {"prefactor": "2.1e12, 2.1e12, 2.1e12, 2.1e12 (from vibrations of 1.5, 4.4 and 5.5 THz at the site, and 3.9 and 4.7 THz across the saddle)", "r²SCAN+rVV10": "1.6e5, 4.2e6, 1.8e8, 1.5e9", "PBEsol": "2.8e4, 1.1e6, 6.8e7, 6.8e8", "RPBE": "2.1e5, 5.4e6, 2.2e8, 1.7e9", "fastest_over_slowest": "7.6, 5, 3.2, 2.5"}}, "routes_in_r²SCAN+rVV10": {"barrier for hopping, in the easiest direction": "Routes of this height span the whole plane. On the corrected potential one of them has 1 move, of 2.9 Å, and advances by (-2.9, 0.0) Å."}, "sites_and_saddles_in_r²SCAN+rVV10": {"lowest site": {"place": "a long bridge (the lattice's own site)", "nearest_neighbours_A": "2 Mo at 2.39, 2 Mo at 2.81", "height_over_the_clean_slab's_outermost_atom_A": 1.65, "most_displaced_atom_of_the_slab": "Mo, by 0.08 Å", "adatom's_Bader_charge_e": -0.31, "adatom's_Hirshfeld_moment_muB": 1.98, "cell's_moment_muB": 2.14, "change_in_the_work_function_eV": -0.13, "atoms_around_the_adatom_A": "Co 0.00 0.00 0.00; Mo 1.00 1.41 -1.65; Mo -1.00 -1.41 -1.65; Mo 1.89 -1.33 -1.60; Mo -1.89 1.34 -1.60; Mo 0.00 0.00 -3.65"}, "saddle of the hop": {"energy_over_the_lowest_site_eV": 0.422, "place": "a short bridge", "nearest_neighbours_A": "1 Mo at 2.39, 1 Mo at 2.40", "height_over_the_clean_slab's_outermost_atom_A": 1.83, "most_displaced_atom_of_the_slab": "Mo, by 0.10 Å", "adatom's_Bader_charge_e": -0.22, "adatom's_Hirshfeld_moment_muB": 1.99, "cell's_moment_muB": 1.95, "change_in_the_work_function_eV": -0.19, "adatom's_rough_share_of_the_motion_along_the_path": 0.96, "atoms_around_the_adatom_A": "Co 0.00 0.00 0.00; Mo -0.50 1.44 -1.84; Mo 0.50 -1.44 -1.84; Mo -2.32 -1.30 -1.78; Mo 2.32 1.30 -1.78; Mo -3.32 1.36 -1.82; Mo 3.33 -1.36 -1.82; Mo -1.43 -0.01 -3.81; Mo 1.43 0.01 -3.81"}}, "clean_surface": {"work_function_eV": {"r²SCAN+rVV10": 4.53, "PBEsol": 4.49, "RPBE": 4.22}, "top_layer's_d_band_centre_from_the_Fermi_level_eV": {"r²SCAN+rVV10": {"Mo": -0.05}}}, "free_atom": {"moment_muB": {"r²SCAN+rVV10": 3.0, "PBEsol": 3.0, "RPBE": 3.0}}, "run_times": ["r²SCAN+rVV10 relaxation of a bulk metal in the DFT code (1 atoms): 12 s on 8 vCPUs (AMD EPYC).", "r²SCAN+rVV10 relaxation of a clean slab (80 atoms): 1,006 s on 16 vCPUs (AMD EPYC).", "search for sites and paths on the learned potential PET-OMat-S v1.0.0 (81 atoms): 125 s on 8 vCPUs (AMD EPYC).", "r²SCAN+rVV10 single points that steer the search in the DFT code, 3 runs (81 atoms): 34 to 45 s each on one H100.", "search for sites and paths on the learned potential PET-OMat-S v1.0.0, corrected to the DFT points so far, 2 runs (81 atoms): 161 to 197 s each on 8 vCPUs (AMD EPYC).", "r²SCAN+rVV10 points that settle a minimum, and its search for lower states, in the DFT code (81 atoms): 83 s on one H100.", "r²SCAN+rVV10 points that settle a saddle, and its search for lower states, in the DFT code (81 atoms): 133 s on one H100.", "r²SCAN+rVV10 single point of a clean slab, with the search for lower states, in the DFT code (80 atoms): 63 s on one H100.", "r²SCAN+rVV10 states of a free atom in the DFT code (1 atoms): 152 s on 8 vCPUs (AMD EPYC).", "r²SCAN+rVV10 single points for the adatom's vibrations in the DFT code, 2 runs (81 atoms): 95 to 100 s each on one H100.", "PBEsol relaxation of a bulk metal in the DFT code (1 atoms): 8 s on 8 vCPUs (AMD EPYC).", "PBEsol relaxation of a clean slab, 2 runs (80 atoms): 42 to 503 s each on 16 vCPUs (AMD EPYC).", "PBEsol single point of a clean slab, with the search for lower states, in the DFT code (80 atoms): 671 s on 16 vCPUs (Intel Xeon).", "PBEsol states of a free atom in the DFT code (1 atoms): 26 s on 8 vCPUs (AMD EPYC).", "PBEsol points that settle a minimum, and its search for lower states, in the DFT code (81 atoms): 48 s on one H100.", "PBEsol points that settle a saddle, and its search for lower states, in the DFT code (81 atoms): 61 s on one H100.", "RPBE relaxation of a bulk metal in the DFT code (1 atoms): 9 s on 8 vCPUs (AMD EPYC).", "RPBE relaxation of a clean slab, 2 runs (80 atoms): 48 to 548 s each on 16 vCPUs (AMD EPYC).", "RPBE single point of a clean slab, with the search for lower states, in the DFT code (80 atoms): 905 s on 16 vCPUs (AMD EPYC).", "RPBE states of a free atom in the DFT code (1 atoms): 30 s on 8 vCPUs (AMD EPYC).", "RPBE points that settle a minimum, and its search for lower states, in the DFT code (81 atoms): 103 s on one H100.", "RPBE points that settle a saddle, and its search for lower states, in the DFT code (81 atoms): 64 s on one H100."]}